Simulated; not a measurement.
{"formula": "Cs2TlUCl8", "space_group": "P2/m", "property": "band gap", "method": {"name": "HSE06, without phonons or spin–orbit coupling", "program": "dft", "known_error": "We have no test on such magnets, and in our tests on four magnetic dioxides of actinides HSE06 missed the measured gap by 0.3 eV on average."}, "notes": ["The least direct gap is taken within one spin.", "Spin–orbit coupling, which is left out, may narrow this gap.", "In our tests on 202 insulators with thallium, it took 0.15 eV off the gap in the median, and up to 1.0.", "Coordinates of k are in the reciprocal axes of the conventional cell.", "The remaining notes are on the crystal's structure and ground state.", "The ground state's moments on uranium are the spins alone, without the orbital moments that spin–orbit coupling brings. The real moments on uranium, and their order, may be quite different, or they may vanish.", "r²SCAN+U can choose the wrong magnetic order, or give one to a crystal that really has none."], "caution": "The crystal's structure or ground state is in some doubt; see the notes after the results.", "values": {"band_gap_eV": 1.46, "gap_type": "indirect, but nearly direct", "valence_top_at": "zone-boundary point k = (0.5, 0.5, −0.5)", "conduction_bottom_at": "zone-boundary point k = (0, 0, 0.5)", "least_direct_gap_eV": 1.47, "least_direct_gap_at": "zone-boundary point k = (0.5, 0, −0.5)", "band_gap_with_spin_orbit_eV": null, "sizes_of_the_largest_moments_within_atomic_spheres_μB": {"U": 1.07}}, "structure": {"cell": {"a": 5.92, "b": 10.192, "c": 8.094, "beta": 105.15}, "sites": [["Cs", "2i", 0, 0.2381, 0], ["Tl", "1g", 0.5, 0, 0.5], ["U", "1h", 0.5, 0.5, 0.5], ["Cl", "2m", -0.0043, 0, 0.2679], ["Cl", "2n", 0.0897, 0.5, 0.3056], ["Cl", "4o", 0.4106, 0.3186, 0.6899]], "relaxed_in": "r²SCAN+U (U = 1 eV on uranium)", "starting_structure": "a calculated one from the Alexandria database"}, "ground_state": {"method": "r²SCAN+U", "program": "dft", "energy_above_hull_meV_per_atom": 124, "band_gap_eV": 0.56, "band_gap_with_spin_orbit_eV": 0.42, "magnetic_order": "ferromagnetic", "kind_of_order_is_decided_in_this_method": false}, "notes_on_the_results": {"notes": ["Both edges belong to the majority spin.", "HSE06 with spin–orbit coupling isn't set up here for magnets. The change that the coupling makes in r²SCAN+U would leave a gap of 1.32 eV, but what it does to this partly filled shell there needn't hold in HSE06.", "The remaining notes are on the crystal's structure and ground state.", "The crystal's relaxation moved far from the starting structure.", "The magnetic order is undecided, since the lowest states are too close to rank with confidence."]}, "run_times": {"this_property": ["HSE06 single point with band energies, 2 runs (12 atoms, 20 k-points, bands at 6 k-points, spin-polarised): 5.9 to 8.9 min each on 16 vCPUs (Intel Xeon).", "PBEsol+U single point, 2 runs (12 atoms, 6 k-points, spin-polarised): 18 to 27 s each on 4 vCPUs (Intel Xeon).", "PBEsol+U search for the lowest filling of the orbitals (12 atoms, 6 k-points, spin-polarised, light settings): 2.8 min on 4 vCPUs (Intel Xeon).", "Together these used 4.2 vCPU-hours."]}}